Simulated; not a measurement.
{"formula": "Cs3Sr2CaBr9", "space_group": "P-3m1", "property": "effective masses", "method": {"name": "r²SCAN+rVV10 without spin–orbit coupling or phonons, as the bare bands' conductivity masses, averaged over each edge's carriers at 300 K", "program": "The DFT code and BoltzTraP2 26.3.1", "known_error": "In our tests against HSE06 with spin–orbit coupling, r²SCAN's mean masses were 8% off for the electrons of 12 semiconductors and 13% off for the holes of nine, which were mostly too light."}, "notes": ["A carrier's mass is the harmonic mean over directions.", "The distance to the next band is the least at one k-point, among the states within 0.1 eV of the edge.", "Spin–orbit coupling splits a degenerate valence top, and can make the holes' density-of-states mass lighter.", "The remaining notes are on the crystal's structure and ground state.", "The gap of a halide in r²SCAN+rVV10 is typically 25 to 35% too narrow, by our tests."], "values": {"electron_mass_mₑ": 0.37, "electron_density_of_states_mass_mₑ": 0.36, "effective_density_of_conduction_states_at_300_K_per_cm3": 5.5e+18, "conduction_bottom_at": "Γ", "distance_to_the_next_conduction_band_eV": 0.47, "hole_mass_mₑ": 2.1, "hole_masses_by_direction_mₑ": {"in the ab plane": 2.1, "along c": 2.1}, "hole_density_of_states_mass_mₑ": 7.7, "effective_density_of_valence_states_at_300_K_per_cm3": 5.4e+20, "valence_top_at": "A", "distance_to_the_next_valence_band_eV": 0.0}, "structure": {"cell": {"a": 8.233, "c": 10.091}, "sites": [["Cs", "1a", 0, 0, 0], ["Cs", "2d", "1/3", "2/3", 0.3335], ["Sr", "2d", "1/3", "2/3", 0.8267], ["Ca", "1b", 0, 0, 0.5], ["Br", "3e", 0.5, 0, 0], ["Br", "6i", 0.1624, 0.8376, 0.6612]], "relaxed_in": "r²SCAN+rVV10", "starting_structure": "a calculated one from the Alexandria database"}, "ground_state": {"method": "r²SCAN+rVV10", "program": "dft", "energy_above_hull_meV_per_atom": 29, "magnetic_order": "none"}, "notes_on_the_results": {"notes": ["Three bands meet at the valence top, to within 5 meV."]}, "run_times": {"this_property": ["r²SCAN+rVV10 single point with band energies, 6 runs (15 atoms, 18 k-points): from 8 s (bands at 17 k-points) to 51 s (bands at 320 k-points) on 16 vCPUs, summing to 3.1 min.", "BoltzTraP2, band interpolation and Boltzmann transport (15 atoms, 10 bands, 434 irreducible k-points): 9 s on 4 vCPUs (AMD EPYC).", "Together these used 50 vCPU-minutes."]}}